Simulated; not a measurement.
{"formula": "RbLuFeS3", "space_group": "P2_1/m", "property": "magnetic ground state among collinear orders", "method": {"name": "r²SCAN+rVV10", "program": "dft", "known_error": "On insulators without a U in our tests, it told rightly whether a magnet has a net moment or is an antiferromagnet in 124 of 135, missed measured ordered moments by 0.4 μB on average, and gave an order to 9 of 22 that really have none. Its competing phases and elements may have used any of our builds. Put on one zero, their energies agreed within 0.13 meV per atom in nine of ten, but about one magnetic run in fifty ended in another state."}, "notes": ["The moments are spins alone, and a site's is that within a sphere whose radius is about 0.4 of its atom's shortest bond.", "A label such as S1 counts that element's sites, in the structure's order.", "r²SCAN's large moments can open a gap in a chalcogenide or pnictide of Fe, Co or Ni that is really a metal, as FeSe is, though a real gap may also be over twice as wide.", "r²SCAN puts the magnetic metals Cr, Fe and Co too low in energy beside many of their compounds, so this crystal's energy above the hull may be too high."], "caution": "Some of these results are doubtful; see the notes after them.", "structure": {"cell": {"a": 8.944, "b": 3.865, "c": 9.292, "beta": 109.95}, "sites": [["Rb", "2e", 0.2091, 0.25, 0.2358], ["Lu", "2e", 0.6651, 0.25, 0.1425], ["Fe", "2e", 0.0739, 0.25, 0.5937], ["S", "2e", 0.123, 0.25, 0.8517], ["S", "2e", 0.5323, 0.25, 0.8428], ["S", "2e", 0.8027, 0.25, 0.4602]], "relaxed_in": "r²SCAN+rVV10", "starting_structure": "a calculated one from the Open Quantum Materials Database"}, "values": {"magnetic_order": "antiferromagnetic", "kind_of_order_is_decided_in_this_method": true, "net_moment_μB_per_formula_unit": 0.0, "site_moments_μB": {"Fe": [3.21, -3.21, 3.17, -3.17], "S1": [0.09, -0.09], "S3": [0.16, -0.16, 0.06, -0.06]}, "list_of_orders": [{"order": "spins opposed in none of the Fe–Fe pairs at 2.63 Å, all at 8.34 Å and none at 8.63 Å", "energy_meV_per_magnetic_atom": -3.5}, {"order": "spins opposed in none of the Fe–Fe pairs at 2.63 Å, none at 8.34 Å and all at 8.63 Å", "energy_meV_per_magnetic_atom": -2.7}, {"order": "spins opposed in none of the Fe–Fe pairs at 2.63 Å, all at 8.34 Å and all at 8.63 Å", "energy_meV_per_magnetic_atom": -1.0}, {"order": "the ground state's order (spins opposed in 1/4 of the Fe–Fe pairs at 2.63 Å, 1/4 at 8.34 Å and 1/4 at 8.63 Å)", "energy_meV_per_magnetic_atom": -0.9}, {"order": "parallel spins", "energy_meV_per_magnetic_atom": 0}, {"order": "spins opposed in all of the Fe–Fe pairs at 2.63 Å, all at 8.34 Å and all at 8.63 Å", "energy_meV_per_magnetic_atom": 175}]}, "ground_state": {"method": "r²SCAN+rVV10", "program": "dft", "energy_above_hull_meV_per_atom": 19}, "notes_on_the_results": {"notes": ["By their coarse meshes of k-points, the list's energies can be several meV off.", "Spins are opposed in 1/4 of the Fe–Fe pairs at 2.64 Å. The spins form (111) layers 3.1 Å apart, two up and two down.", "This is the lowest state found from 11 collinear starts. The list's distances and energies, per Fe, are from rougher runs with fewer k-points, on the structure to which parallel spins first relaxed. With the two compared states relaxed and with the full k-points, this state lies 18.1 meV per Fe below parallel spins. The order that is lowest in the list has no final run to set against this one, so the pattern of the opposed spins is in doubt. The list leaves out further states, from +18.1 up.", "Parallel spins gain 14.5 meV per Fe by a distortion that changes the crystal's symmetry, to which an opposed order led, and the comparison allows for that.", "In its magnetic order, a distortion strains the crystal by up to 0.6% and shifts atoms by up to 0.08 Å, which is averaged out in the structure that is given. Before that averaging, half of Fe has 4 S at 2.28 to 2.37 Å and half has 4 S (1 at 2.29, 1 at 2.34 and 2 at 2.37 Å)."]}}